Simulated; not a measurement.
{"formula": "Mn2CuAl3", "space_group": "Cmmm", "property": "electric field gradients and quadrupole couplings", "method": {"name": "r²SCAN", "program": "dft", "known_error": "In our tests on 74 crystals, none a known magnet or with a U, 83 quadrupole couplings lay typically 10% from the measured ones, but small ones can be far off, and in four salts with nearly degenerate d orbitals Fe's Mössbauer splittings were mostly 1.6 to 3 times too large."}, "notes": ["The gradients are for atoms at rest. Vzz is the tensor's principal value of largest size. A coupling is the size of eQVzz/h, for the isotope's tabulated quadrupole moment Q (Stone, IAEA, INDC(NDS)-0833, 2021). A site's number counts its element's sites in the structure's order.", "The remaining notes are on the crystal's structure and ground state.", "r²SCAN can give a metal moments that are too large, or that the real one lacks, and can choose the wrong order.", "r²SCAN's large moments on Mn made several metals' volumes over 5% too large in our tests."], "caution": "Some of these results are doubtful; see the notes after them.", "values": {"sites": {"Mn": {"Vzz_1e21_V_per_m2": 2.73, "asymmetry": 0.42, "isotope": "55Mn", "quadrupole_coupling_size_MHz": 21.8, "highest_NQR_line_MHz": 6.33}, "Cu": {"Vzz_1e21_V_per_m2": 3.09, "asymmetry": 0.51, "Vzz_axis": "along c", "isotope": "63Cu", "quadrupole_coupling_size_MHz": 16.4, "highest_NQR_line_MHz": 8.56}, "Al1": {"Vzz_1e21_V_per_m2": -1.49, "asymmetry": 0.74, "isotope": "27Al", "quadrupole_coupling_size_MHz": 5.29, "highest_NQR_line_MHz": 1.46}, "Al2": {"Vzz_1e21_V_per_m2": -1.16, "asymmetry": 0.99, "isotope": "27Al", "quadrupole_coupling_size_MHz": 4.13, "highest_NQR_line_MHz": 1.09}}}, "structure": {"cell": {"a": 3.873, "b": 11.742, "c": 3.561}, "sites": [["Mn", "4i", 0, 0.3339, 0], ["Cu", "2a", 0, 0, 0], ["Al", "2c", 0.5, 0, 0.5], ["Al", "4j", 0, 0.1667, 0.5]], "relaxed_in": "r²SCAN", "starting_structure": "a calculated one from the Alexandria database"}, "ground_state": {"method": "r²SCAN", "program": "dft", "energy_above_hull_meV_per_atom": 9, "magnetic_order": "antiferromagnetic", "kind_of_order_is_decided_in_this_method": false}, "notes_on_the_results": {"notes": ["By Löwdin's projections, Cu's d orbitals hold 9.70 electrons, and dxy + dx²−y² − (dxz + dyz)/2 − dz² is +0.01, with z along the axis of Vzz. These counts move charge from anions to cations, so they compare only between sites with like neighbours, and to about 0.03 electron. A positive imbalance makes Vzz more positive, but uneven p orbitals, which aren't counted, often outweigh it.", "At Mn, Al1 and Al2, a coarser mesh of k-points may change the gradient by up to a quarter, or by 0.04 × 10²¹ V/m² where it is small.", "The gradients are those of the magnetic state, whose order, uneven filling of the orbitals or slight distortion can give a site a gradient or an asymmetry that the structure's symmetry forbids. Where it makes a site's atoms differ, the largest is given. Vzz runs from −1.49 to +1.29 at Al1 and from −1.16 to +1.15 at Al2. An NQR line leaves out the hyperfine field of that order, which would split it.", "Where the asymmetry is near 1, Vzz's sign and axis say little.", "The remaining notes are on the crystal's structure and ground state.", "The crystal's relaxation moved far from the starting structure.", "Another structure of this formula, one built by analogy with a form of Co₂CuAl₃, in space group P4/mmm, lies 6 meV per atom below the crystal.", "The magnetic order is undecided, since the lowest states are too close to rank with confidence.", "In its magnetic order, a distortion shifts atoms by up to 0.01 Å, which is averaged out in the structure that is given."]}, "run_times": {"this_property": ["r²SCAN single point with electric field gradients, 2 runs (24 atoms, spin-polarised): 37 s (324 k-points) and 68 s (576 k-points) on 16 vCPUs (AMD EPYC).", "r²SCAN single point (24 atoms, 300 k-points, spin-polarised): 52 s on 16 vCPUs (AMD EPYC).", "Together these used 42 vCPU-minutes."]}}